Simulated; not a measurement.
{"series": "the step X–Y + H₂ → X–H + H–Y (X and Y are the bond's own atoms), at the bonds of one interface in a stack of amorphous HfO₂ on amorphous InGaZn₄O₇, at interface 2, amorphous InGaZn₄O₇ over amorphous HfO₂", "what_changes": "the bond", "about": "These values are gathered from the members' own records, and the series may have further members that aren't given here. A pair of members is compared in the methods that have both. The methods disagree on it if two put it in opposite orders, each by more than any stated margin, and it's otherwise too close to tell if one is within that margin. Signs are counted likewise. A percentage is null where the mean size is within the margin. Agreement between methods doesn't show that they're right.", "quantities": [{"quantity": "the barrier from the start, in eV", "methods_and_checks": ["Plane-wave PAW DFT, with waves that fade out about a cutoff of 510 eV and end at 561, the one k-point (¼, ¼, ¼) and 0.01 eV of Gaussian smearing. A learned potential proposed each route, and r²SCAN and HSE06 each relaxed its ends and its elastic band, unless a member's note says otherwise. The other hybrids are single points on HSE06's path, and the other functionals on r²SCAN's. Each member has its own lowest route, so the partner atoms can differ, as well as what the series changes. A route has a start and an end. Each is this route's own local minimum, with the reactants or the products side by side, and their lowest form can lie well under it. Against 10 measured activation energies of H₂'s reaction with dangling bonds and of the H's loss, with zero-point terms, HSE06 was 0.35 eV off on average (16% of their size). That missed our marks, but beat predicting no change between like cases. The others' mean misses were: HISS 0.36 eV (17%), r²SCAN 0.39 eV (18%). At the Si and Ge of a channel, its barriers counted from H₂ in the gas were on average 0.33 eV too low (21%), and its energies to free an H atom 0.48 eV too high (18%). Some of the measured barriers count from H₂ dissolved in the oxide, which could move that first error by 0.1 eV (6%) either way. Those are all in Si, SiGe, SiC or SiO₂, and no other material's, passivant's or step's energy was checked."], "members": [{"member": "one of the stack's own Hf–O bonds, at Hf179–O108, 1.7 Å into the amorphous HfO₂ from interface 2, amorphous InGaZn₄O₇ over amorphous HfO₂", "note": "The two paths differ in whether O82–Hf152 changes, so some of the functionals' spread may come from that.", "HSE06": 0.35, "HISS": 0.41, "r²SCAN": 0.3, "r²SCAN+rVV10": 0.31, "RPBE": 0.3}, {"member": "one of the stack's own In–O bonds, at In18–O263, 0.7 Å into the amorphous InGaZn₄O₇ from interface 2, amorphous InGaZn₄O₇ over amorphous HfO₂", "note": "The two paths differ in whether O119–Hf171 and Ga3–O67 change, so some of the functionals' spread may come from that.", "HSE06": 1.44, "HISS": 1.57, "r²SCAN": 1.45, "r²SCAN+rVV10": 1.45, "RPBE": 1.42}, {"member": "one of the stack's own Zn–O bonds, at Zn30–O126, 1.9 Å into the amorphous InGaZn₄O₇ from interface 2, amorphous InGaZn₄O₇ over amorphous HfO₂", "note": "In HSE06 and r²SCAN an atom over 5 Å away moves by over 0.4 Å between the ends, so the energies may include a change in the stack itself. The two paths differ in whether In17–O249 changes, so some of the functionals' spread may come from that.", "HSE06": 0.72, "HISS": 0.75, "r²SCAN": 0.76, "r²SCAN+rVV10": 0.76, "RPBE": 0.78}], "agreement": {"margin": 0.05, "all methods": {"on_each_member's_sign": {"agree": 3, "disagree": 0}, "on_each_pair's_order": {"agree": 3, "disagree": 0}}, "HISS against HSE06": {"on_each_member's_sign": {"agree": 3, "disagree": 0}, "on_each_pair's_order": {"agree": 3, "disagree": 0}, "mean_difference": 0.0733, "mean_absolute_difference_as_percent_of_the_mean_size": 8.8, "mean_absolute_difference_in_changes_between_members_as_percent_of_their_mean_size": 9.2}, "r²SCAN against HSE06": {"on_each_member's_sign": {"agree": 3, "disagree": 0}, "on_each_pair's_order": {"agree": 3, "disagree": 0}, "mean_difference": 0.0, "mean_absolute_difference_as_percent_of_the_mean_size": 4.0, "mean_absolute_difference_in_changes_between_members_as_percent_of_their_mean_size": 8.3}, "r²SCAN+rVV10 against HSE06": {"on_each_member's_sign": {"agree": 3, "disagree": 0}, "on_each_pair's_order": {"agree": 3, "disagree": 0}, "mean_difference": 0.00333, "mean_absolute_difference_as_percent_of_the_mean_size": 3.6, "mean_absolute_difference_in_changes_between_members_as_percent_of_their_mean_size": 7.3}, "RPBE against HSE06": {"on_each_member's_sign": {"agree": 3, "disagree": 0}, "on_each_pair's_order": {"agree": 3, "disagree": 0}, "mean_difference": -0.00333, "mean_absolute_difference_as_percent_of_the_mean_size": 5.2, "mean_absolute_difference_in_changes_between_members_as_percent_of_their_mean_size": 10.1}}}, {"quantity": "the reverse barrier, in eV", "methods_and_checks": ["Plane-wave PAW DFT, with waves that fade out about a cutoff of 510 eV and end at 561, the one k-point (¼, ¼, ¼) and 0.01 eV of Gaussian smearing. A learned potential proposed each route, and r²SCAN and HSE06 each relaxed its ends and its elastic band, unless a member's note says otherwise. The other hybrids are single points on HSE06's path, and the other functionals on r²SCAN's. Each member has its own lowest route, so the partner atoms can differ, as well as what the series changes. A route has a start and an end. Each is this route's own local minimum, with the reactants or the products side by side, and their lowest form can lie well under it. Against 10 measured activation energies of H₂'s reaction with dangling bonds and of the H's loss, with zero-point terms, HSE06 was 0.35 eV off on average (16% of their size). That missed our marks, but beat predicting no change between like cases. The others' mean misses were: HISS 0.36 eV (17%), r²SCAN 0.39 eV (18%). At the Si and Ge of a channel, its barriers counted from H₂ in the gas were on average 0.33 eV too low (21%), and its energies to free an H atom 0.48 eV too high (18%). Some of the measured barriers count from H₂ dissolved in the oxide, which could move that first error by 0.1 eV (6%) either way. Those are all in Si, SiGe, SiC or SiO₂, and no other material's, passivant's or step's energy was checked."], "members": [{"member": "one of the stack's own Hf–O bonds, at Hf179–O108, 1.7 Å into the amorphous HfO₂ from interface 2, amorphous InGaZn₄O₇ over amorphous HfO₂", "note": "The two paths differ in whether O82–Hf152 changes, so some of the functionals' spread may come from that.", "HSE06": 0.63, "HISS": 0.71, "r²SCAN": 0.57, "r²SCAN+rVV10": 0.57, "RPBE": 0.56}, {"member": "one of the stack's own In–O bonds, at In18–O263, 0.7 Å into the amorphous InGaZn₄O₇ from interface 2, amorphous InGaZn₄O₇ over amorphous HfO₂", "note": "The two paths differ in whether O119–Hf171 and Ga3–O67 change, so some of the functionals' spread may come from that.", "HSE06": 1.44, "HISS": 1.59, "r²SCAN": 1.31, "r²SCAN+rVV10": 1.29, "RPBE": 1.11}, {"member": "one of the stack's own Zn–O bonds, at Zn30–O126, 1.9 Å into the amorphous InGaZn₄O₇ from interface 2, amorphous InGaZn₄O₇ over amorphous HfO₂", "note": "In HSE06 and r²SCAN an atom over 5 Å away moves by over 0.4 Å between the ends, so the energies may include a change in the stack itself. The two paths differ in whether In17–O249 changes, so some of the functionals' spread may come from that.", "HSE06": 0.21, "HISS": 0.2, "r²SCAN": 0.16, "r²SCAN+rVV10": 0.17, "RPBE": 0.26}], "agreement": {"margin": 0.05, "all methods": {"on_each_member's_sign": {"agree": 3, "disagree": 0}, "on_each_pair's_order": {"agree": 3, "disagree": 0}}, "HISS against HSE06": {"on_each_member's_sign": {"agree": 3, "disagree": 0}, "on_each_pair's_order": {"agree": 3, "disagree": 0}, "mean_difference": 0.0733, "mean_absolute_difference_as_percent_of_the_mean_size": 10.5, "mean_absolute_difference_in_changes_between_members_as_percent_of_their_mean_size": 13.0}, "r²SCAN against HSE06": {"on_each_member's_sign": {"agree": 3, "disagree": 0}, "on_each_pair's_order": {"agree": 3, "disagree": 0}, "mean_difference": -0.08, "mean_absolute_difference_as_percent_of_the_mean_size": 10.5, "mean_absolute_difference_in_changes_between_members_as_percent_of_their_mean_size": 6.5}, "r²SCAN+rVV10 against HSE06": {"on_each_member's_sign": {"agree": 3, "disagree": 0}, "on_each_pair's_order": {"agree": 3, "disagree": 0}, "mean_difference": -0.0833, "mean_absolute_difference_as_percent_of_the_mean_size": 11.0, "mean_absolute_difference_in_changes_between_members_as_percent_of_their_mean_size": 8.9}, "RPBE against HSE06": {"on_each_member's_sign": {"agree": 3, "disagree": 0}, "on_each_pair's_order": {"agree": 3, "disagree": 0}, "mean_difference": -0.117, "mean_absolute_difference_as_percent_of_the_mean_size": 19.7, "mean_absolute_difference_in_changes_between_members_as_percent_of_their_mean_size": 30.9}}}, {"quantity": "the reaction energy, in eV", "methods_and_checks": ["Plane-wave PAW DFT, with waves that fade out about a cutoff of 510 eV and end at 561, the one k-point (¼, ¼, ¼) and 0.01 eV of Gaussian smearing. A learned potential proposed each route, and r²SCAN and HSE06 each relaxed its ends and its elastic band, unless a member's note says otherwise. The other hybrids are single points on HSE06's path, and the other functionals on r²SCAN's. Each member has its own lowest route, so the partner atoms can differ, as well as what the series changes. A route has a start and an end. Each is this route's own local minimum, with the reactants or the products side by side, and their lowest form can lie well under it. Against 10 measured activation energies of H₂'s reaction with dangling bonds and of the H's loss, with zero-point terms, HSE06 was 0.35 eV off on average (16% of their size). That missed our marks, but beat predicting no change between like cases. The others' mean misses were: HISS 0.36 eV (17%), r²SCAN 0.39 eV (18%). At the Si and Ge of a channel, its barriers counted from H₂ in the gas were on average 0.33 eV too low (21%), and its energies to free an H atom 0.48 eV too high (18%). Some of the measured barriers count from H₂ dissolved in the oxide, which could move that first error by 0.1 eV (6%) either way. Those are all in Si, SiGe, SiC or SiO₂, and no other material's, passivant's or step's energy was checked."], "members": [{"member": "one of the stack's own Hf–O bonds, at Hf179–O108, 1.7 Å into the amorphous HfO₂ from interface 2, amorphous InGaZn₄O₇ over amorphous HfO₂", "note": "The two paths differ in whether O82–Hf152 changes, so some of the functionals' spread may come from that.", "HSE06": -0.28, "HISS": -0.3, "r²SCAN": -0.27, "r²SCAN+rVV10": -0.26, "RPBE": -0.27}, {"member": "one of the stack's own In–O bonds, at In18–O263, 0.7 Å into the amorphous InGaZn₄O₇ from interface 2, amorphous InGaZn₄O₇ over amorphous HfO₂", "note": "The two paths differ in whether O119–Hf171 and Ga3–O67 change, so some of the functionals' spread may come from that.", "HSE06": 0.01, "HISS": -0.02, "r²SCAN": 0.14, "r²SCAN+rVV10": 0.16, "RPBE": 0.31}, {"member": "one of the stack's own Zn–O bonds, at Zn30–O126, 1.9 Å into the amorphous InGaZn₄O₇ from interface 2, amorphous InGaZn₄O₇ over amorphous HfO₂", "note": "In HSE06 and r²SCAN an atom over 5 Å away moves by over 0.4 Å between the ends, so the energies may include a change in the stack itself. The two paths differ in whether In17–O249 changes, so some of the functionals' spread may come from that.", "HSE06": 0.51, "HISS": 0.55, "r²SCAN": 0.6, "r²SCAN+rVV10": 0.59, "RPBE": 0.53}], "agreement": {"margin": 0.05, "all methods": {"on_each_member's_sign": {"agree": 2, "disagree": 0, "too_close_to_tell": 1}, "on_each_pair's_order": {"agree": 3, "disagree": 0}}, "HISS against HSE06": {"on_each_member's_sign": {"agree": 2, "disagree": 0, "too_close_to_tell": 1}, "on_each_pair's_order": {"agree": 3, "disagree": 0}, "mean_difference": -0.00333, "mean_absolute_difference_as_percent_of_the_mean_size": 11.2, "mean_absolute_difference_in_changes_between_members_as_percent_of_their_mean_size": 8.9}, "r²SCAN against HSE06": {"on_each_member's_sign": {"agree": 2, "disagree": 0, "too_close_to_tell": 1}, "on_each_pair's_order": {"agree": 3, "disagree": 0}, "mean_difference": 0.0767, "mean_absolute_difference_as_percent_of_the_mean_size": 28.7, "mean_absolute_difference_in_changes_between_members_as_percent_of_their_mean_size": 15.2}, "r²SCAN+rVV10 against HSE06": {"on_each_member's_sign": {"agree": 2, "disagree": 0, "too_close_to_tell": 1}, "on_each_pair's_order": {"agree": 3, "disagree": 0}, "mean_difference": 0.0833, "mean_absolute_difference_as_percent_of_the_mean_size": 31.2, "mean_absolute_difference_in_changes_between_members_as_percent_of_their_mean_size": 16.5}, "RPBE against HSE06": {"on_each_member's_sign": {"agree": 2, "disagree": 0, "too_close_to_tell": 1}, "on_each_pair's_order": {"agree": 3, "disagree": 0}, "mean_difference": 0.11, "mean_absolute_difference_as_percent_of_the_mean_size": 41.2, "mean_absolute_difference_in_changes_between_members_as_percent_of_their_mean_size": 36.7}}}, {"quantity": "the top's height over the separated reactants, with the site neutral, any molecule in the gas and any carrier at the band edge of amorphous InGaZn₄O₇, in eV", "methods_and_checks": ["Plane-wave PAW DFT, with waves that fade out about a cutoff of 510 eV and end at 561, the one k-point (¼, ¼, ¼) and 0.01 eV of Gaussian smearing. A learned potential proposed each route, and r²SCAN and HSE06 each relaxed its ends and its elastic band, unless a member's note says otherwise. The other hybrids are single points on HSE06's path, and the other functionals on r²SCAN's. Each member has its own lowest route, so the partner atoms can differ, as well as what the series changes. A route has a start and an end. Each is this route's own local minimum, with the reactants or the products side by side, and their lowest form can lie well under it. Against 10 measured activation energies of H₂'s reaction with dangling bonds and of the H's loss, with zero-point terms, HSE06 was 0.35 eV off on average (16% of their size). That missed our marks, but beat predicting no change between like cases. The others' mean misses were: HISS 0.36 eV (17%), r²SCAN 0.39 eV (18%). At the Si and Ge of a channel, its barriers counted from H₂ in the gas were on average 0.33 eV too low (21%), and its energies to free an H atom 0.48 eV too high (18%). Some of the measured barriers count from H₂ dissolved in the oxide, which could move that first error by 0.1 eV (6%) either way. Those are all in Si, SiGe, SiC or SiO₂, and no other material's, passivant's or step's energy was checked."], "members": [{"member": "one of the stack's own Hf–O bonds, at Hf179–O108, 1.7 Å into the amorphous HfO₂ from interface 2, amorphous InGaZn₄O₇ over amorphous HfO₂", "note": "The two paths differ in whether O82–Hf152 changes, so some of the functionals' spread may come from that.", "HSE06": 2.4, "HISS": 2.44, "r²SCAN": 2.29, "r²SCAN+rVV10": 2.19, "RPBE": 2.82}, {"member": "one of the stack's own In–O bonds, at In18–O263, 0.7 Å into the amorphous InGaZn₄O₇ from interface 2, amorphous InGaZn₄O₇ over amorphous HfO₂", "note": "The two paths differ in whether O119–Hf171 and Ga3–O67 change, so some of the functionals' spread may come from that.", "HSE06": 1.66, "HISS": 1.72, "r²SCAN": 1.56, "r²SCAN+rVV10": 1.43, "RPBE": 1.99}, {"member": "one of the stack's own Zn–O bonds, at Zn30–O126, 1.9 Å into the amorphous InGaZn₄O₇ from interface 2, amorphous InGaZn₄O₇ over amorphous HfO₂", "note": "In HSE06 and r²SCAN an atom over 5 Å away moves by over 0.4 Å between the ends, so the energies may include a change in the stack itself. The two paths differ in whether In17–O249 changes, so some of the functionals' spread may come from that.", "HSE06": 0.94, "HISS": 0.91, "r²SCAN": 0.86, "r²SCAN+rVV10": 0.74, "RPBE": 1.36}], "agreement": {"margin": 0.05, "all methods": {"on_each_member's_sign": {"agree": 3, "disagree": 0}, "on_each_pair's_order": {"agree": 3, "disagree": 0}}, "HISS against HSE06": {"on_each_member's_sign": {"agree": 3, "disagree": 0}, "on_each_pair's_order": {"agree": 3, "disagree": 0}, "mean_difference": 0.0233, "mean_absolute_difference_as_percent_of_the_mean_size": 2.6, "mean_absolute_difference_in_changes_between_members_as_percent_of_their_mean_size": 6.2}, "r²SCAN against HSE06": {"on_each_member's_sign": {"agree": 3, "disagree": 0}, "on_each_pair's_order": {"agree": 3, "disagree": 0}, "mean_difference": -0.0967, "mean_absolute_difference_as_percent_of_the_mean_size": 5.8, "mean_absolute_difference_in_changes_between_members_as_percent_of_their_mean_size": 2.1}, "r²SCAN+rVV10 against HSE06": {"on_each_member's_sign": {"agree": 3, "disagree": 0}, "on_each_pair's_order": {"agree": 3, "disagree": 0}, "mean_difference": -0.213, "mean_absolute_difference_as_percent_of_the_mean_size": 12.8, "mean_absolute_difference_in_changes_between_members_as_percent_of_their_mean_size": 2.1}, "RPBE against HSE06": {"on_each_member's_sign": {"agree": 3, "disagree": 0}, "on_each_pair's_order": {"agree": 3, "disagree": 0}, "mean_difference": 0.39, "mean_absolute_difference_as_percent_of_the_mean_size": 23.4, "mean_absolute_difference_in_changes_between_members_as_percent_of_their_mean_size": 6.2}}}]}